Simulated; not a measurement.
{"formula": "Mn3C2", "space_group": "R-3c", "property": "magnetic ground state among collinear orders", "method": {"name": "r²SCAN", "program": "dft", "known_error": "On metals of V to Ni other than oxides and halides in our tests, it told rightly whether a magnet has a net moment or is an antiferromagnet in 82 of 96, made strong magnets' net moments 14% too large on average, and gave moments to 13 of 22 that have no magnetic order. Its competing phases and elements may have used any of our builds. Put on one zero, their energies agreed within 0.13 meV per atom in nine of ten, but about one magnetic run in fifty ended in another state."}, "notes": ["The moments are spins alone, and a site's is that within a sphere whose radius is about 0.4 of its atom's shortest bond.", "Moments that are too large can reverse the polarisation's sign, as they do in iron.", "In our tests r²SCAN made most magnetic metals' net moments too large, a few by over half. A weak moment can be several times too large, and even a large one may not be real."], "caution": "Some of these results are doubtful; see the notes after them.", "structure": {"cell": {"a": 4.987, "c": 13.293}, "sites": [["Mn", "18e", 0.3176, 0, 0.25], ["C", "12c", 0, 0, 0.1543]], "relaxed_in": "r²SCAN", "starting_structure": "a calculated one from the Alexandria database"}, "values": {"magnetic_order": "ferromagnetic", "kind_of_order_is_decided_in_this_method": true, "net_moment_μB_per_formula_unit": 6.77, "magnetisation_T": 1.65, "site_moments_μB": {"Mn": 2.22, "C": -0.25}, "spin_polarisation_at_fermi_level_percent": -28, "list_of_orders": [{"order": "parallel spins", "energy_meV_per_magnetic_atom": 0}, {"order": "spins opposed in 2/3 of the Mn–Mn pairs at 2.73 Å and 2/3 at 2.74 Å", "energy_meV_per_magnetic_atom": 115}, {"order": "spins opposed in half of the Mn–Mn pairs at 2.73 Å and none at 2.74 Å", "energy_meV_per_magnetic_atom": 127}, {"order": "spins opposed in 1/3 of the Mn–Mn pairs at 2.73 Å and none at 2.74 Å", "energy_meV_per_magnetic_atom": 129}, {"order": "spins opposed in all of the Mn–Mn pairs at 2.73 Å and 2/3 at 2.74 Å", "energy_meV_per_magnetic_atom": 188}]}, "ground_state": {"method": "r²SCAN", "program": "dft", "energy_above_hull_meV_per_atom": 61}, "notes_on_the_results": {"notes": ["By their coarse meshes of k-points, the list's energies can be several meV off.", "The polarisation is averaged over about 0.1 eV, and is negative since it favours the minority spin.", "This is the lowest state found from 16 collinear starts. The list's distances and energies, per Mn, are from rougher runs with fewer k-points, on the structure relaxed from parallel spins. With the two compared states relaxed and with the full k-points, the best other state lies 78 meV per Mn higher. The list leaves out further states, from +149 up.", "The best other state, which lay at +115 meV per Mn in the rougher runs, has relaxed into a structure that differs from the ground state's by a strain of up to 3.2% and shifts of up to 0.07 Å. A start with parallel spins that is relaxed from there reaches no clearly lower form."]}}